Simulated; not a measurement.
{"formula": "LaAu2Sn2", "space_group": "P2_1/m", "property": "Mössbauer parameters", "of": {"nucleus": "119Sn"}, "method": {"name": "r²SCAN", "program": "dft", "known_error": "In our tests its isomer shifts missed 27 measured ones by 0.12 mm/s on average, and its splittings were typically a quarter off, and too large for tin(II)."}, "notes": ["The parameters are for atoms at rest. Velocities are for the γ ray of 23.87 keV. The splitting has the sign of eQVzz, for the excited level's tabulated quadrupole moment Q of −132 mb (Stone, IAEA, INDC(NDS)-0833, 2021). A site's number counts its element's sites in the structure's order.", "The isomer shift is against CaSnO₃ or SnO₂, from the density at the nucleus by a straight line that is fitted to the measured shifts of 27 sites. How well it ranks similar crystals hasn't been tested.", "Spin–orbit coupling is left out, which can move the gradients at and beside Au and Sn. In our tests it moved some heavy elements' by next to nothing, and Bi's in Bi₂Se₃ by over half.", "Where the asymmetry is near 1, the signs and Vzz's axis say little."], "values": {"sites": {"Sn1": {"isomer_shift_mm_per_s": 1.73, "quadrupole_splitting_mm_per_s": -0.23, "Vzz_1e21_V_per_m2": 2.5, "asymmetry": 0.87, "Vzz_axis": "towards a neighbouring Au"}, "Sn2": {"isomer_shift_mm_per_s": 2.11, "quadrupole_splitting_mm_per_s": 1.15, "Vzz_1e21_V_per_m2": -13.8, "asymmetry": 0.08, "Vzz_axis": "at 35° to its shortest bond (to Au)"}}, "mean_isomer_shift_mm_per_s": 1.92}, "structure": {"cell": {"a": 4.692, "b": 4.7, "c": 11.116, "beta": 91.18}, "sites": [["La", "2e", 0.2433, 0.25, 0.2382], ["Au", "2e", 0.198, 0.25, 0.6377], ["Au", "2e", 0.8038, 0.25, 0.0058], ["Sn", "2e", 0.3009, 0.25, 0.8736], ["Sn", "2e", 0.7179, 0.25, 0.495]], "relaxed_in": "r²SCAN", "starting_structure": "a calculated one from the Alexandria database"}, "ground_state": {"method": "r²SCAN", "program": "dft", "energy_above_hull_meV_per_atom": 0, "magnetic_order": "none"}, "notes_on_the_results": {"notes": ["At Sn1, a coarser mesh of k-points changes the quadrupole splitting by 0.01 mm/s.", "By Löwdin's projections, Sn1's valence shell holds 1.49 s and 3.13 p electrons, of which the p orbital along the axis of Vzz holds 1.02 electrons, and the two across it 1.06 each on average; Sn2's valence shell holds 1.54 s and 2.87 p electrons, of which the p orbital along the axis of Vzz holds 1.10 electrons, and the two across it 0.89 each on average. These counts move charge from anions to cations, so they compare only between sites with like neighbours, and to about 0.03 electron. In our tests such counts followed large changes of a gradient, but not always those of about 10%. In a few test crystals an s electron was worth about +3.6 mm/s of shift, and a p electron −0.4."]}, "run_times": {"this_property": ["r²SCAN single point with electric field gradients, 2 runs (10 atoms): 21 s (756 k-points) and 38 s (1,620 k-points) on 16 vCPUs (AMD EPYC).", "r²SCAN single point (10 atoms, 384 k-points): 16 s on 16 vCPUs (AMD EPYC).", "Together these used 20 vCPU-minutes."]}}